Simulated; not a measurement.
{"series": "A molecule breaks one of a surface atom's bonds (the etchant: H₂O; the proton's relay: none; the surface: β-Si₃N₄(0001) with 6.0 X and 6.0 NH per nm²; the site: 1; the bond: to *N (a back bond); the atom's end groups: X; the atom's bonds to the solid: 3)", "what_changes": "the halogen X", "about": "These values are gathered from the members' own records, and the series may have further members that aren't given here. A pair of members is compared in the methods that have both. The methods disagree on it if two put it in opposite orders, each by more than any stated margin, and it's otherwise too close to tell if one is within that margin. Signs are counted likewise. A percentage is null where the mean size is within the margin. Agreement between methods doesn't show that they're right.", "quantities": [{"quantity": "the barrier from the lowest earlier minimum on the surface to the saddle, in eV", "methods_and_checks": ["Plane-wave PAW DFT on slabs in VASP 6.6.1, with no zero-point terms. A learned potential proposed the structures, r²SCAN+rVV10 converged them, and any other method is a single point on those. Where 17 saddles from the same search were set against experiments, mostly for small molecules on silicon and metals, r²SCAN+rVV10's energy from the gas was off by 0.38 eV on average (70% of their mean size), and too low in 16. Against seven measured activation energies of eliminations from silanes, halodisilanes and germanes in the gas, r²SCAN+rVV10 with zero-point terms was off by 0.18 eV on average (8%), and missed our mark on the changes between like reactions (0.28 eV off, or about 100% of their mean size). On those molecules ωB97M-V (7%) and CCSD(T) (5%) met our marks. The highest step of one atom's removal didn't predict the measured activation energies of eight whole etches of Si and SiO₂, and missed our mark. Three of those, all by halogens or their atoms, had a stage for which no path to a stable product was found, and the other five were off by 0.8 eV on average (about 80%). These checks, and any counts of repeated searches, are from calculations in our DFT code, another code. The quickest 26 of 28 steps that were searched afresh in both codes had the same sort of outcome, though in one a search found only a part of the path. Their r²SCAN+rVV10 barriers and other energies differed by a mean 0.018 eV (under 2%), and by at most 0.05 eV but for two reaction energies (0.13 and 0.28 eV), whose searches probably found different products. The other 2 weren't compared. RPBE has no dispersion term, so can put a state that dispersion binds, as it does a large adsorbed molecule, far too high. The methods' agreement is therefore also counted without it. A value “on a cluster” is a hybrid's on the slab, corrected to the named method on a cluster that is cut from it, and so isn't independent of that hybrid's."], "members": [{"member": "F", "note": "Its own record lists a doubt.", "r²SCAN+rVV10": 1.74, "CCSD(T) on a cluster": 1.92, "HSE06-D3(BJ)": 1.83, "rev-vdW-DF2": 1.68, "RPBE": 1.92, "ωB97M-V on a cluster": 1.86}, {"member": "Cl", "note": "Its own record lists a doubt.", "r²SCAN+rVV10": 2.28, "CCSD(T) on a cluster": 2.52, "HSE06-D3(BJ)": 2.4, "rev-vdW-DF2": 2.15, "RPBE": 2.8, "ωB97M-V on a cluster": 2.47}], "agreement": {"margin": 0.03, "all methods but CCSD(T) on a cluster and RPBE and ωB97M-V on a cluster": {"on_each_member's_sign": {"agree": 2, "disagree": 0}, "on_each_pair's_order": {"agree": 1, "disagree": 0}}, "all methods": {"on_each_member's_sign": {"agree": 2, "disagree": 0}, "on_each_pair's_order": {"agree": 1, "disagree": 0}}, "HSE06-D3(BJ) against r²SCAN+rVV10": {"on_each_member's_sign": {"agree": 2, "disagree": 0}, "on_each_pair's_order": {"agree": 1, "disagree": 0}, "mean_difference": 0.105, "mean_absolute_difference_as_percent_of_the_mean_size": 5.2, "mean_absolute_difference_in_changes_between_members_as_percent_of_their_mean_size": 5.6}, "rev-vdW-DF2 against r²SCAN+rVV10": {"on_each_member's_sign": {"agree": 2, "disagree": 0}, "on_each_pair's_order": {"agree": 1, "disagree": 0}, "mean_difference": -0.095, "mean_absolute_difference_as_percent_of_the_mean_size": 4.7, "mean_absolute_difference_in_changes_between_members_as_percent_of_their_mean_size": 13.0}, "CCSD(T) on a cluster against r²SCAN+rVV10": {"on_each_member's_sign": {"agree": 2, "disagree": 0}, "on_each_pair's_order": {"agree": 1, "disagree": 0}, "mean_difference": 0.21, "mean_absolute_difference_as_percent_of_the_mean_size": 10.4, "mean_absolute_difference_in_changes_between_members_as_percent_of_their_mean_size": 11.1}, "RPBE against r²SCAN+rVV10": {"on_each_member's_sign": {"agree": 2, "disagree": 0}, "on_each_pair's_order": {"agree": 1, "disagree": 0}, "mean_difference": 0.35, "mean_absolute_difference_as_percent_of_the_mean_size": 17.4, "mean_absolute_difference_in_changes_between_members_as_percent_of_their_mean_size": 63.0}, "ωB97M-V on a cluster against r²SCAN+rVV10": {"on_each_member's_sign": {"agree": 2, "disagree": 0}, "on_each_pair's_order": {"agree": 1, "disagree": 0}, "mean_difference": 0.155, "mean_absolute_difference_as_percent_of_the_mean_size": 7.7, "mean_absolute_difference_in_changes_between_members_as_percent_of_their_mean_size": 13.0}}}, {"quantity": "the largest rise on the whole way from the reactants to the products, any desorption included, in eV", "methods_and_checks": ["Plane-wave PAW DFT on slabs in VASP 6.6.1, with no zero-point terms. A learned potential proposed the structures, r²SCAN+rVV10 converged them, and any other method is a single point on those. Where 17 saddles from the same search were set against experiments, mostly for small molecules on silicon and metals, r²SCAN+rVV10's energy from the gas was off by 0.38 eV on average (70% of their mean size), and too low in 16. Against seven measured activation energies of eliminations from silanes, halodisilanes and germanes in the gas, r²SCAN+rVV10 with zero-point terms was off by 0.18 eV on average (8%), and missed our mark on the changes between like reactions (0.28 eV off, or about 100% of their mean size). On those molecules ωB97M-V (7%) and CCSD(T) (5%) met our marks. The highest step of one atom's removal didn't predict the measured activation energies of eight whole etches of Si and SiO₂, and missed our mark. Three of those, all by halogens or their atoms, had a stage for which no path to a stable product was found, and the other five were off by 0.8 eV on average (about 80%). These checks, and any counts of repeated searches, are from calculations in our DFT code, another code. The quickest 26 of 28 steps that were searched afresh in both codes had the same sort of outcome, though in one a search found only a part of the path. Their r²SCAN+rVV10 barriers and other energies differed by a mean 0.018 eV (under 2%), and by at most 0.05 eV but for two reaction energies (0.13 and 0.28 eV), whose searches probably found different products. The other 2 weren't compared. RPBE has no dispersion term, so can put a state that dispersion binds, as it does a large adsorbed molecule, far too high. The methods' agreement is therefore also counted without it. A value “on a cluster” is a hybrid's on the slab, corrected to the named method on a cluster that is cut from it, and so isn't independent of that hybrid's."], "members": [{"member": "F", "note": "Its own record lists a doubt.", "r²SCAN+rVV10": 1.74, "CCSD(T) on a cluster": 1.92, "HSE06-D3(BJ)": 1.83, "rev-vdW-DF2": 1.68, "RPBE": 1.92, "ωB97M-V on a cluster": 1.86}, {"member": "Cl", "note": "Its own record lists a doubt.", "r²SCAN+rVV10": 2.28, "CCSD(T) on a cluster": 2.52, "HSE06-D3(BJ)": 2.4, "rev-vdW-DF2": 2.15, "RPBE": 2.8, "ωB97M-V on a cluster": 2.47}], "agreement": {"margin": 0.03, "all methods but CCSD(T) on a cluster and RPBE and ωB97M-V on a cluster": {"on_each_member's_sign": {"agree": 2, "disagree": 0}, "on_each_pair's_order": {"agree": 1, "disagree": 0}}, "all methods": {"on_each_member's_sign": {"agree": 2, "disagree": 0}, "on_each_pair's_order": {"agree": 1, "disagree": 0}}, "HSE06-D3(BJ) against r²SCAN+rVV10": {"on_each_member's_sign": {"agree": 2, "disagree": 0}, "on_each_pair's_order": {"agree": 1, "disagree": 0}, "mean_difference": 0.105, "mean_absolute_difference_as_percent_of_the_mean_size": 5.2, "mean_absolute_difference_in_changes_between_members_as_percent_of_their_mean_size": 5.6}, "rev-vdW-DF2 against r²SCAN+rVV10": {"on_each_member's_sign": {"agree": 2, "disagree": 0}, "on_each_pair's_order": {"agree": 1, "disagree": 0}, "mean_difference": -0.095, "mean_absolute_difference_as_percent_of_the_mean_size": 4.7, "mean_absolute_difference_in_changes_between_members_as_percent_of_their_mean_size": 13.0}, "CCSD(T) on a cluster against r²SCAN+rVV10": {"on_each_member's_sign": {"agree": 2, "disagree": 0}, "on_each_pair's_order": {"agree": 1, "disagree": 0}, "mean_difference": 0.21, "mean_absolute_difference_as_percent_of_the_mean_size": 10.4, "mean_absolute_difference_in_changes_between_members_as_percent_of_their_mean_size": 11.1}, "RPBE against r²SCAN+rVV10": {"on_each_member's_sign": {"agree": 2, "disagree": 0}, "on_each_pair's_order": {"agree": 1, "disagree": 0}, "mean_difference": 0.35, "mean_absolute_difference_as_percent_of_the_mean_size": 17.4, "mean_absolute_difference_in_changes_between_members_as_percent_of_their_mean_size": 63.0}, "ωB97M-V on a cluster against r²SCAN+rVV10": {"on_each_member's_sign": {"agree": 2, "disagree": 0}, "on_each_pair's_order": {"agree": 1, "disagree": 0}, "mean_difference": 0.155, "mean_absolute_difference_as_percent_of_the_mean_size": 7.7, "mean_absolute_difference_in_changes_between_members_as_percent_of_their_mean_size": 13.0}}}, {"quantity": "the saddle's energy from the gas, in eV", "methods_and_checks": ["Plane-wave PAW DFT on slabs in VASP 6.6.1, with no zero-point terms. A learned potential proposed the structures, r²SCAN+rVV10 converged them, and any other method is a single point on those. Where 17 saddles from the same search were set against experiments, mostly for small molecules on silicon and metals, r²SCAN+rVV10's energy from the gas was off by 0.38 eV on average (70% of their mean size), and too low in 16. Against seven measured activation energies of eliminations from silanes, halodisilanes and germanes in the gas, r²SCAN+rVV10 with zero-point terms was off by 0.18 eV on average (8%), and missed our mark on the changes between like reactions (0.28 eV off, or about 100% of their mean size). On those molecules ωB97M-V (7%) and CCSD(T) (5%) met our marks. The highest step of one atom's removal didn't predict the measured activation energies of eight whole etches of Si and SiO₂, and missed our mark. Three of those, all by halogens or their atoms, had a stage for which no path to a stable product was found, and the other five were off by 0.8 eV on average (about 80%). These checks, and any counts of repeated searches, are from calculations in our DFT code, another code. The quickest 26 of 28 steps that were searched afresh in both codes had the same sort of outcome, though in one a search found only a part of the path. Their r²SCAN+rVV10 barriers and other energies differed by a mean 0.018 eV (under 2%), and by at most 0.05 eV but for two reaction energies (0.13 and 0.28 eV), whose searches probably found different products. The other 2 weren't compared. RPBE has no dispersion term, so can put a state that dispersion binds, as it does a large adsorbed molecule, far too high. The methods' agreement is therefore also counted without it. A value “on a cluster” is a hybrid's on the slab, corrected to the named method on a cluster that is cut from it, and so isn't independent of that hybrid's."], "members": [{"member": "F", "note": "Its own record lists a doubt.", "r²SCAN+rVV10": 1.29, "CCSD(T) on a cluster": 1.56, "HSE06-D3(BJ)": 1.44, "rev-vdW-DF2": 1.29, "RPBE": 1.86, "ωB97M-V on a cluster": 1.48}, {"member": "Cl", "note": "Its own record lists a doubt.", "r²SCAN+rVV10": 2.11, "CCSD(T) on a cluster": 2.38, "HSE06-D3(BJ)": 2.24, "rev-vdW-DF2": 2.0, "RPBE": 2.83, "ωB97M-V on a cluster": 2.32}], "agreement": {"margin": 0.03, "all methods but CCSD(T) on a cluster and RPBE and ωB97M-V on a cluster": {"on_each_member's_sign": {"agree": 2, "disagree": 0}, "on_each_pair's_order": {"agree": 1, "disagree": 0}}, "all methods": {"on_each_member's_sign": {"agree": 2, "disagree": 0}, "on_each_pair's_order": {"agree": 1, "disagree": 0}}, "HSE06-D3(BJ) against r²SCAN+rVV10": {"on_each_member's_sign": {"agree": 2, "disagree": 0}, "on_each_pair's_order": {"agree": 1, "disagree": 0}, "mean_difference": 0.14, "mean_absolute_difference_as_percent_of_the_mean_size": 8.2, "mean_absolute_difference_in_changes_between_members_as_percent_of_their_mean_size": 2.4}, "rev-vdW-DF2 against r²SCAN+rVV10": {"on_each_member's_sign": {"agree": 2, "disagree": 0}, "on_each_pair's_order": {"agree": 1, "disagree": 0}, "mean_difference": -0.055, "mean_absolute_difference_as_percent_of_the_mean_size": 3.2, "mean_absolute_difference_in_changes_between_members_as_percent_of_their_mean_size": 13.4}, "CCSD(T) on a cluster against r²SCAN+rVV10": {"on_each_member's_sign": {"agree": 2, "disagree": 0}, "on_each_pair's_order": {"agree": 1, "disagree": 0}, "mean_difference": 0.27, "mean_absolute_difference_as_percent_of_the_mean_size": 15.9, "mean_absolute_difference_in_changes_between_members_as_percent_of_their_mean_size": 0.0}, "RPBE against r²SCAN+rVV10": {"on_each_member's_sign": {"agree": 2, "disagree": 0}, "on_each_pair's_order": {"agree": 1, "disagree": 0}, "mean_difference": 0.645, "mean_absolute_difference_as_percent_of_the_mean_size": 37.9, "mean_absolute_difference_in_changes_between_members_as_percent_of_their_mean_size": 18.3}, "ωB97M-V on a cluster against r²SCAN+rVV10": {"on_each_member's_sign": {"agree": 2, "disagree": 0}, "on_each_pair's_order": {"agree": 1, "disagree": 0}, "mean_difference": 0.2, "mean_absolute_difference_as_percent_of_the_mean_size": 11.8, "mean_absolute_difference_in_changes_between_members_as_percent_of_their_mean_size": 2.4}}}, {"quantity": "the adsorption energy, in eV", "methods_and_checks": ["Plane-wave PAW DFT on slabs in VASP 6.6.1, with no zero-point terms. A learned potential proposed the structures, r²SCAN+rVV10 converged them, and any other method is a single point on those. Where 17 saddles from the same search were set against experiments, mostly for small molecules on silicon and metals, r²SCAN+rVV10's energy from the gas was off by 0.38 eV on average (70% of their mean size), and too low in 16. Against seven measured activation energies of eliminations from silanes, halodisilanes and germanes in the gas, r²SCAN+rVV10 with zero-point terms was off by 0.18 eV on average (8%), and missed our mark on the changes between like reactions (0.28 eV off, or about 100% of their mean size). On those molecules ωB97M-V (7%) and CCSD(T) (5%) met our marks. The highest step of one atom's removal didn't predict the measured activation energies of eight whole etches of Si and SiO₂, and missed our mark. Three of those, all by halogens or their atoms, had a stage for which no path to a stable product was found, and the other five were off by 0.8 eV on average (about 80%). These checks, and any counts of repeated searches, are from calculations in our DFT code, another code. The quickest 26 of 28 steps that were searched afresh in both codes had the same sort of outcome, though in one a search found only a part of the path. Their r²SCAN+rVV10 barriers and other energies differed by a mean 0.018 eV (under 2%), and by at most 0.05 eV but for two reaction energies (0.13 and 0.28 eV), whose searches probably found different products. The other 2 weren't compared. RPBE has no dispersion term, so can put a state that dispersion binds, as it does a large adsorbed molecule, far too high. The methods' agreement is therefore also counted without it. A value “on a cluster” is a hybrid's on the slab, corrected to the named method on a cluster that is cut from it, and so isn't independent of that hybrid's."], "members": [{"member": "F", "note": "Its own record lists a doubt.", "r²SCAN+rVV10": -0.45, "CCSD(T) on a cluster": -0.36, "HSE06-D3(BJ)": -0.39, "rev-vdW-DF2": -0.39, "RPBE": -0.06, "ωB97M-V on a cluster": -0.38}, {"member": "Cl", "note": "Its own record lists a doubt.", "r²SCAN+rVV10": -0.17, "CCSD(T) on a cluster": -0.14, "HSE06-D3(BJ)": -0.16, "rev-vdW-DF2": -0.15, "RPBE": 0.03, "ωB97M-V on a cluster": -0.15}], "agreement": {"margin": 0.03, "all methods but CCSD(T) on a cluster and RPBE and ωB97M-V on a cluster": {"on_each_member's_sign": {"agree": 2, "disagree": 0}, "on_each_pair's_order": {"agree": 1, "disagree": 0}}, "all methods": {"on_each_member's_sign": {"agree": 1, "disagree": 0, "too_close_to_tell": 1}, "on_each_pair's_order": {"agree": 1, "disagree": 0}}, "HSE06-D3(BJ) against r²SCAN+rVV10": {"on_each_member's_sign": {"agree": 2, "disagree": 0}, "on_each_pair's_order": {"agree": 1, "disagree": 0}, "mean_difference": 0.035, "mean_absolute_difference_as_percent_of_the_mean_size": 11.3, "mean_absolute_difference_in_changes_between_members_as_percent_of_their_mean_size": 17.9}, "rev-vdW-DF2 against r²SCAN+rVV10": {"on_each_member's_sign": {"agree": 2, "disagree": 0}, "on_each_pair's_order": {"agree": 1, "disagree": 0}, "mean_difference": 0.04, "mean_absolute_difference_as_percent_of_the_mean_size": 12.9, "mean_absolute_difference_in_changes_between_members_as_percent_of_their_mean_size": 14.3}, "CCSD(T) on a cluster against r²SCAN+rVV10": {"on_each_member's_sign": {"agree": 2, "disagree": 0}, "on_each_pair's_order": {"agree": 1, "disagree": 0}, "mean_difference": 0.06, "mean_absolute_difference_as_percent_of_the_mean_size": 19.4, "mean_absolute_difference_in_changes_between_members_as_percent_of_their_mean_size": 21.4}, "RPBE against r²SCAN+rVV10": {"on_each_member's_sign": {"agree": 1, "disagree": 0, "too_close_to_tell": 1}, "on_each_pair's_order": {"agree": 1, "disagree": 0}, "mean_difference": 0.295, "mean_absolute_difference_as_percent_of_the_mean_size": 95.2, "mean_absolute_difference_in_changes_between_members_as_percent_of_their_mean_size": 67.9}, "ωB97M-V on a cluster against r²SCAN+rVV10": {"on_each_member's_sign": {"agree": 2, "disagree": 0}, "on_each_pair's_order": {"agree": 1, "disagree": 0}, "mean_difference": 0.045, "mean_absolute_difference_as_percent_of_the_mean_size": 14.5, "mean_absolute_difference_in_changes_between_members_as_percent_of_their_mean_size": 17.9}}}, {"quantity": "the reaction energy, in eV", "methods_and_checks": ["Plane-wave PAW DFT on slabs in VASP 6.6.1, with no zero-point terms. A learned potential proposed the structures, r²SCAN+rVV10 converged them, and any other method is a single point on those. Where 17 saddles from the same search were set against experiments, mostly for small molecules on silicon and metals, r²SCAN+rVV10's energy from the gas was off by 0.38 eV on average (70% of their mean size), and too low in 16. Against seven measured activation energies of eliminations from silanes, halodisilanes and germanes in the gas, r²SCAN+rVV10 with zero-point terms was off by 0.18 eV on average (8%), and missed our mark on the changes between like reactions (0.28 eV off, or about 100% of their mean size). On those molecules ωB97M-V (7%) and CCSD(T) (5%) met our marks. The highest step of one atom's removal didn't predict the measured activation energies of eight whole etches of Si and SiO₂, and missed our mark. Three of those, all by halogens or their atoms, had a stage for which no path to a stable product was found, and the other five were off by 0.8 eV on average (about 80%). These checks, and any counts of repeated searches, are from calculations in our DFT code, another code. The quickest 26 of 28 steps that were searched afresh in both codes had the same sort of outcome, though in one a search found only a part of the path. Their r²SCAN+rVV10 barriers and other energies differed by a mean 0.018 eV (under 2%), and by at most 0.05 eV but for two reaction energies (0.13 and 0.28 eV), whose searches probably found different products. The other 2 weren't compared. RPBE has no dispersion term, so can put a state that dispersion binds, as it does a large adsorbed molecule, far too high. The methods' agreement is therefore also counted without it. A value “on a cluster” is a hybrid's on the slab, corrected to the named method on a cluster that is cut from it, and so isn't independent of that hybrid's."], "members": [{"member": "F", "note": "Its own record lists a doubt. It's to the lowest product found, which is at another bond or site than the path. The path's own is +0.65 eV in r²SCAN+rVV10.", "r²SCAN+rVV10": 0.01, "HSE06-D3(BJ)": 0.16, "rev-vdW-DF2": 0.12, "RPBE": 0.52}, {"member": "Cl", "note": "Its own record lists a doubt. It's to the lowest product found. The path's own is +0.44 eV in r²SCAN+rVV10.", "r²SCAN+rVV10": 0.32, "HSE06-D3(BJ)": 0.5, "rev-vdW-DF2": 0.39, "RPBE": 0.8}], "agreement": {"margin": 0.03, "all methods but RPBE": {"on_each_member's_sign": {"agree": 1, "disagree": 0, "too_close_to_tell": 1}, "on_each_pair's_order": {"agree": 1, "disagree": 0}}, "all methods": {"on_each_member's_sign": {"agree": 1, "disagree": 0, "too_close_to_tell": 1}, "on_each_pair's_order": {"agree": 1, "disagree": 0}}, "HSE06-D3(BJ) against r²SCAN+rVV10": {"on_each_member's_sign": {"agree": 1, "disagree": 0, "too_close_to_tell": 1}, "on_each_pair's_order": {"agree": 1, "disagree": 0}, "mean_difference": 0.165, "mean_absolute_difference_as_percent_of_the_mean_size": 100.0, "mean_absolute_difference_in_changes_between_members_as_percent_of_their_mean_size": 9.7}, "rev-vdW-DF2 against r²SCAN+rVV10": {"on_each_member's_sign": {"agree": 1, "disagree": 0, "too_close_to_tell": 1}, "on_each_pair's_order": {"agree": 1, "disagree": 0}, "mean_difference": 0.09, "mean_absolute_difference_as_percent_of_the_mean_size": 54.5, "mean_absolute_difference_in_changes_between_members_as_percent_of_their_mean_size": 12.9}, "RPBE against r²SCAN+rVV10": {"on_each_member's_sign": {"agree": 1, "disagree": 0, "too_close_to_tell": 1}, "on_each_pair's_order": {"agree": 1, "disagree": 0}, "mean_difference": 0.495, "mean_absolute_difference_as_percent_of_the_mean_size": 300.0, "mean_absolute_difference_in_changes_between_members_as_percent_of_their_mean_size": 9.7}}}]}